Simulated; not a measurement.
{"formula": "Yb2CrH6", "space_group": "Fm-3m", "property": "relaxed structure and formation energy", "method": {"name": "r²SCAN", "program": "dft", "known_error": "On magnetic metals in our tests, it missed measured formation enthalpies by 0.08 eV per atom and volumes by 2% on average. Its competing phases and elements may have used any of our builds. Put on one zero, their energies agreed within 0.13 meV per atom in nine of ten, but about one magnetic run in fifty ended in another state."}, "notes": ["A learned potential took the relaxation's first steps, and DFT finished it. No distortion of lower symmetry was looked for, except any that an order of spins or orbitals brings, so the crystal may be unstable against one.", "The hull is built from a list of measured and predicted phases of these elements, in the same method. Most of those were relaxed by a learned potential and then loosely by DFT, which in a few left the potential's cell as it was.", "In our tests the cohesive energies of 22 transition metals missed by 0.4 eV per atom on average, and a compound carries its elements' errors in proportion.", "The formation energy leaves out zero-point energy, which matters with so much hydrogen.", "The formation energy is relative to fcc Yb, antiferromagnetic bcc Cr and H₂ molecules.", "Our list of phases has no other structure of this formula, so none was compared.", "r²SCAN binds trivalent Yb too weakly, by about 0.6 eV for each Yb atom beyond its usual error, and divalent YbCl₂ by 0.4, in our tests against measurement.", "r²SCAN can give a metal moments that are too large, or that the real one lacks, and can choose the wrong order.", "r²SCAN puts the magnetic metals Cr, Fe and Co too low in energy beside many of their compounds, so this crystal's energy above the hull may be too high."], "caution": "Some of these results are doubtful; see the notes after them.", "values": {"formation_energy_eV_per_atom": -0.505, "energy_above_hull_meV_per_atom": 20, "cohesive_energy_eV_per_atom": 2.9, "band_gap_eV": 0.0, "states_at_fermi_level_per_eV_per_atom": 0.26, "unenhanced_sommerfeld_coefficient_mJ_per_K2_per_mol_of_atoms": 0.62, "density_g_per_cm3": 7.72, "volume_Å3_per_atom": 9.66, "magnetic_order": "ferromagnetic", "kind_of_order_is_decided_in_this_method": false, "net_moment_μB_per_formula_unit": 2.0, "formation_energy_with_spin_orbit_eV_per_atom": -0.508, "band_gap_with_spin_orbit_eV": 0.0, "states_at_fermi_level_with_spin_orbit_per_eV_per_atom": null, "dimensions_of_bonding": 3, "is_polar": false, "nearest_neighbours_Å": {"Cr–H": 1.71, "Yb–H": 2.49}, "neighbours": {"Yb": "12 H at 2.49 Å, 4 Cr at 3.05 Å and 6 Yb at 3.52 Å [YbH₁₂ cuboctahedron]", "Cr": "6 H at 1.71 Å and 8 Yb at 3.05 Å [CrH₆ octahedron]", "H": "1 Cr at 1.71 Å and 4 Yb at 2.49 Å"}, "lowest_mixture_of_other_formulas": [{"formula": "Yb2H5", "space_group": "I4_1/amd", "share_of_atoms": 0.778, "formation_energy_eV_per_atom": -0.674, "structure_is_by_analogy": true}, {"formula": "CrH2", "space_group": "I4/mmm", "share_of_atoms": 0.167, "formation_energy_eV_per_atom": -0.004, "structure_is_from": "the Materials Project"}, {"formula": "Cr", "share_of_atoms": 0.056}], "energy_above_that_mixture_meV_per_atom": 20}, "structure": {"cell": {"a": 7.033}, "sites": [["Yb", "8c", 0.25, 0.25, 0.25], ["Cr", "4a", 0, 0, 0], ["H", "24e", 0.2434, 0, 0]], "relaxed_in": "r²SCAN", "before_relaxation": {"source": "a calculated one from the Alexandria database", "space_group": "Fm-3m", "cell": {"a": 7.049}, "sites": [["Yb", "8c", 0.25, 0.25, 0.25], ["Cr", "4a", 0, 0, 0], ["H", "24e", 0.2429, 0, 0]]}}, "notes_on_the_results": {"notes": ["The values with spin–orbit coupling rest on a further run, with no atom moved and the spins started along c. All the others leave it out. The states vary steeply with energy near the Fermi level, so their average can be far from the density at that level itself.", "The states at the Fermi level are averaged over about 0.1 eV. Its bands overlap so little that this average may be what gives it most of them, so they and the Sommerfeld coefficient are only rough.", "Opposed spins lay about as low or lower in the rougher runs, and that order may not have been relaxed in the structure by which parallel spins then gained, so the kind of order isn't decided.", "Through its 12 H, Yb shares faces with 6 Yb and 4 Cr, and corners with 12 Yb. Through its 6 H, Cr shares faces with 8 Yb.", "A distortion to a lower symmetry strains the crystal by up to 0.7% and shifts atoms by up to 0.01 Å, which is averaged out in the structure that is given.", "Any gap is under 0.05 eV, as the valence and conduction bands touch or nearly do. They are at most 0.03 eV apart. r²SCAN puts ytterbium's filled 4f states too high, which often closes a gap, and then makes its magnetic order unreliable. In that functional the crystal's electrons nearly fill whole bands, so the real one may well be a semiconductor.", "With spin–orbit coupling it has no gap, as the valence and conduction bands, of both spins together, overlap by at least 0.04 eV."]}, "run_times": {"relaxation_and_ground_state": ["The learned potential PET-OMat, first guess at the structure, which DFT may not use (9 atoms): 14 s on 4 vCPUs (Intel Xeon).", "r²SCAN single point (9 atoms, 5×5×5 k-mesh, spin-polarised): 12 s on 4 vCPUs (Intel Xeon).", "r²SCAN single point (36 atoms, 128 k-points, spin-polarised, light settings): 35 s on 16 vCPUs (Intel Xeon).", "r²SCAN relaxation (9 atoms, 8×8×8 k-mesh, spin-polarised, 7 steps): 20 s on 4 vCPUs (Intel Xeon).", "r²SCAN relaxation, 4 runs (spin-polarised): from 9 s (18 atoms, 108 k-points, 5 steps) to 61 s (36 atoms, 128 k-points, 6 steps) on 16 vCPUs (Intel Xeon), summing to 1.8 min.", "r²SCAN single point, 10 runs: from 6 s (9 atoms, 7×7×7 k-mesh, light settings) to 74 s (18 atoms, 216 k-points, spin-polarised, light settings) on 4 vCPUs (Intel Xeon), summing to 4.0 min.", "r²SCAN single point, 8 runs (spin-polarised): from 4 s (18 atoms, 256 k-points, light settings) to 34 s (36 atoms, 256 k-points) on 16 vCPUs, summing to 2.0 min.", "r²SCAN single point with band energies, 6 runs (9 atoms, 1,024 k-points, spin-polarised): from 5 s (bands at 11 k-points) to 18 s (bands at 455 k-points) on 16 vCPUs, summing to 77 s.", "r²SCAN single point with density of states (9 atoms, 6×6×6 k-mesh, 12×12×12 k-mesh for the density of states, spin-polarised): 8 s on 16 vCPUs (AMD EPYC).", "r²SCAN+SOC single point with density of states (9 atoms, 6×6×6 k-mesh, 12×12×12 k-mesh for the density of states): 46 s on 16 vCPUs (Intel Xeon).", "r²SCAN+SOC single point with band energies (9 atoms, 6×6×6 k-mesh, bands at 18 k-points): 25 s on 16 vCPUs (Intel Xeon).", "Together these used 2.2 vCPU-hours."]}}